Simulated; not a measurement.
{"formula": "Bi2CrSe4Cl", "space_group": "C2/m", "property": "magnetic ground state among collinear orders", "method": {"name": "r²SCAN+rVV10", "program": "dft", "known_error": "On insulators without a U in our tests, it told rightly whether a magnet has a net moment or is an antiferromagnet in 124 of 135, missed measured ordered moments by 0.4 μB on average, and gave an order to 9 of 22 that really have none. Its competing phases and elements may have used any of our builds. Put on one zero, their energies agreed within 0.13 meV per atom in nine of ten, but about one magnetic run in fifty ended in another state."}, "notes": ["The moments are spins alone, and a site's is that within a sphere whose radius is about 0.4 of its atom's shortest bond.", "A label such as Se1 counts that element's sites, in the structure's order.", "The values with spin–orbit coupling rest on a further run, with no atom moved and the spins started along c. All the others leave it out.", "Without spin–orbit coupling, the gap in r²SCAN+rVV10 of a compound of Pb, Bi or Po can be far wider than the real one, as it is in PbTe and Bi₂Te₃.", "With spin–orbit coupling a gap in r²SCAN+rVV10 is usually too narrow, so it needn't be nearer the real one than the gap without."], "caution": "Some of these results are doubtful; see the notes after them.", "structure": {"cell": {"a": 12.432, "b": 3.911, "c": 8.998, "beta": 116.66}, "sites": [["Bi", "4i", 0.2027, 0, 0.7272], ["Cr", "2a", 0, 0, 0], ["Se", "4i", 0.1526, 0, 0.3072], ["Se", "4i", 0.3859, 0, 0.0538], ["Cl", "2d", 0, 0.5, 0.5]], "relaxed_in": "r²SCAN+rVV10", "starting_structure": "a calculated one, made by putting other elements into a structure from the Materials Project or the Crystallography Open Database and relaxing it with the learned potential PET-OMat"}, "values": {"magnetic_order": "antiferromagnetic", "kind_of_order_is_decided_in_this_method": true, "net_moment_μB_per_formula_unit": 0.0, "site_moments_μB": {"Cr": [2.95, -2.95], "Se1": [0.03, -0.03], "Se2": [0.07, -0.07]}, "with_spin_orbit": {"sizes_of_spin_moments_μB": {"Cr": 2.94}}, "without_it_on_the_same_k_points": {"sizes_of_spin_moments_μB": {"Cr": 2.95}}, "list_of_orders": [{"order": "the ground state's order (spins opposed in none of the Cr–Cr pairs at 3.91 Å, all at 6.52 Å and all at 8.56 Å)", "energy_meV_per_magnetic_atom": -7.3}, {"order": "spins opposed in none of the Cr–Cr pairs at 3.91 Å, all at 6.52 Å and none at 8.56 Å", "energy_meV_per_magnetic_atom": -6.0}, {"order": "spins opposed in none of the Cr–Cr pairs at 3.91 Å, none at 6.52 Å and all at 8.56 Å", "energy_meV_per_magnetic_atom": -2.8}, {"order": "parallel spins", "energy_meV_per_magnetic_atom": 0}, {"order": "spins opposed in all of the Cr–Cr pairs at 3.91 Å, half at 6.52 Å and half at 8.56 Å", "energy_meV_per_magnetic_atom": 31}]}, "ground_state": {"method": "r²SCAN+rVV10", "program": "dft", "energy_above_hull_meV_per_atom": 12}, "notes_on_the_results": {"notes": ["By their coarse meshes of k-points, the list's energies can be several meV off.", "Spins are parallel out to 3.91 Å, and opposed in all of the Cr–Cr pairs at 6.52 Å and in none at 7.82 Å. The spins form alternating (100) layers, 5.6 Å apart.", "This is the lowest state found from ten collinear starts. The list's distances and energies, per Cr, are from rougher runs with fewer k-points, on the structure relaxed from parallel spins. With the two compared states relaxed and with the full k-points, this state lies 7.2 meV per Cr below parallel spins. The list leaves out the state without moments, which lies at +2616."]}}